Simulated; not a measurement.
{"formula": "LaCuAu11", "space_group": "C2/m", "property": "plasma frequency and Fermi velocity", "method": {"name": "r²SCAN", "program": "The DFT code and BoltzTraP2 26.3.1", "known_error": "In our tests on 28 metals, its plasma frequencies missed the measured ones by 13% in the median and were mostly too high, most of all in the magnets Fe and FeSn, at 1.7 and 2.6 times the measured."}, "notes": ["BoltzTraP2 interpolated the bands from 5392 irreducible k-points. The sums over the Fermi surface are at 300 K, without spin–orbit coupling. The plasma frequency is Drude's, unscreened. All electrons are taken to have one mean free path λ, which isn't calculated. Correlations that make electrons heavier are left out."], "values": {"plasma_frequency_eV": 4.51, "rms_fermi_velocity_1e5_m_per_s": 7.2, "resistivity_times_mean_free_path_1e-16_ohm_m2": 18.4, "lowest_plasma_frequency_eV": 3.84, "highest_plasma_frequency_eV": 5.03, "resistivity_times_mean_free_path_along_best_axis_1e-16_ohm_m2": 15.6, "resistivity_times_mean_free_path_along_worst_axis_1e-16_ohm_m2": 22.8}, "structure": {"cell": {"a": 5.531, "b": 13.456, "c": 7.082, "beta": 112.07}, "sites": [["La", "2a", 0, 0, 0], ["Cu", "2d", 0, 0.5, 0.5], ["Au", "2c", 0, 0, 0.5], ["Au", "4e", 0.25, 0.25, 0], ["Au", "8j", 0.0977, 0.3947, 0.2194], ["Au", "8j", 0.1874, 0.1686, 0.3542]], "relaxed_in": "r²SCAN", "starting_structure": "a calculated one from the Alexandria database"}, "ground_state": {"method": "r²SCAN", "program": "dft", "energy_above_hull_meV_per_atom": 12, "magnetic_order": "none"}, "notes_on_the_results": {"notes": ["The plasma frequency is 5.03 eV at 6° from c, 4.60 along b and 3.84 at 6° from the normal to the bc plane, with a root mean square of 4.51. On their own k-mesh, these sums have 0.28 states per eV and atom at the Fermi level.", "The resistivity times λ is 15.6 × 10⁻¹⁶ Ω m² at 4° from c, 18.0 along b and 22.8 at 4° from the normal to the bc plane, with a harmonic mean of 18.4."]}, "run_times": {"this_property": ["r²SCAN single point with band energies, 17 runs (13 atoms, 240 k-points): from 22 s (bands at 114 k-points) to 57 s (bands at 745 k-points) on 16 vCPUs, summing to 12 min.", "BoltzTraP2, band interpolation and Boltzmann transport, 4 runs (13 atoms, 5 bands): from 6 s (114 irreducible k-points) to 16 s (1,845 irreducible k-points) on 4 vCPUs (AMD EPYC), summing to 37 s.", "BoltzTraP2, band interpolation and Boltzmann transport (13 atoms, 5 bands, 5,392 irreducible k-points): 76 s on 32 vCPUs (AMD EPYC).", "Together these used 3.9 vCPU-hours."]}}